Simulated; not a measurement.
{"material": "amorphous SiO₂/largely crystalline HfO₂ with an oxide layer of 75% Gd and 25% Be", "family": "dipole layers between amorphous silica and largely crystalline hafnia", "design": {"dopant": "Be", "codopant": "Gd", "share": 75}, "added_cations_1e14_per_cm2": {"Be": 1.81, "Gd": 5.44}, "method": "Learned potentials made this structure. NEP89 quenched the two films, and PET-MAD relaxed them, and then, with every mass set to 25 u, melted the middle of the stack at 5000 K, held it at 3200 K for 4.5 ps, cooled it to 1400 K in 9 ps and then to 100 K, and relaxed it. r²SCAN in VASP at 420 eV (PAW, Γ point, dipole correction) then relaxed it for up to 12 steps, towards 0.12 eV/Å. Atoms tagged 0 stayed where the potentials put them, and those tagged 2 moved as one body. A threshold shift is the vacuum step of a blank, which is the same stack with a layer of HfO₂, less this stack's. The learned potential is poor for open 4f shells, so it melted Y in place of Gd, and only the DFT relaxation tells the two apart. There Gd is trivalent, with its 4f electrons held in the core, so their levels are left out of the gap. Our DFT code has no PAW file of Eu, Gd or Yb with 4f in the core, so VASP calculated these cells. The undoped ones are our DFT code's.", "check_against_measurements": "This method missed its check: for six elements, differences between mean shifts were 0.32 V off, where 0.25 was allowed and predicting no change gives 0.44. That supports a large change's direction, and not its size. The other quantities are unchecked. No measured shift was compared for Be. Measured with Gd alone, in other stacks: about −0.35 V from a cap of unknown dose, though +0.11 V without the gate's silicon overlayer (Caraveo-Frescas et al., Applied Physics Letters, 2012).", "limits": "There is no silicon channel, gate metal or fixed charge, and the layer was put at the interface by hand. The potentials have no explicit long-range electrostatics. PET-MAD's energies favour large dipoles more than r²SCAN's do, so it probably exaggerates differences between layers. The slab's free faces can set its gap. The melt's height is fixed by an assumed volume for each oxide, which the added thickness mostly repeats.", "note": "This is one small glass. Its step scatters from glass to glass by 0.6 to 1.2 V, depending on the layer, so only the mean of many is a prediction. A state's shares are of its weight inside VASP's PAW spheres, and another division would give other shares.", "zero_of_the_shifts": "The blank only adds HfO₂ to HfO₂, which should shift nothing, yet its vacuum step lies 0.26 ± 0.05 V from that of the stack with no layer, for an unknown cause. So the zero of these shifts is unsure by about that much, and those from the blank were mostly more negative than the measured ones.", "threshold_shift_of_all_cells_V": {"mean": -0.339, "standard_error": 0.062, "cells": 125, "mean_from_the_stack_with_no_layer": -0.072}, "r2SCAN": {"vacuum_step_hafnia_less_silica_eV": -1.162, "slab_gap_eV": 4.564, "highest_filled_state_shares": {"O": 0.95, "Si": 0.0, "Hf": 0.05, "Gd": 0.0, "Be": 0.0}, "lowest_empty_state_shares": {"O": 0.15, "Si": 0.0, "Hf": 0.79, "Gd": 0.06, "Be": 0.0}, "threshold_shift_V": 0.415, "largest_force_left_eV_per_angstrom": 0.188, "dopants": {"Be": {"effective_coordination_number": 3.38, "oxygen_bond_angstrom": 1.593, "share_of_its_oxygens_on_Si": 0.86, "share_of_its_oxygens_on_Hf": 0.14}, "Gd": {"effective_coordination_number": 5.27, "oxygen_bond_angstrom": 2.297, "share_of_its_oxygens_on_Si": 0.52, "share_of_its_oxygens_on_Hf": 0.43}}, "Si_O_Si_bridges": 43, "oxygens_on_one_Si": 11, "O_O_bonds": 0}, "structure_from_the_learned_potentials": {"cell_angstrom": [10.5, 10.5, 29.0], "elements": "O Si Si O Si Si O O O O O O O O Si Si O Si O O Si O Si O O O O O O O O O Si Si Si Si O Si O O O O O O O O O Si Si Si O O Si O Si Si Si O O Si O Si O O O O O O O O Si O O O O Hf O Hf Hf O O Hf O O Hf O O O O O O O O O Hf O O O O Hf Hf O Hf Hf Hf O O Hf O Hf O O Hf Hf Hf O Hf O Hf Hf O Hf O O O O O O O O O O O O Hf O O Hf O O Hf Hf O O Gd Be Gd O Gd O O O Gd O O Gd O O O Gd O Be O", "tags": "0011110101001001111010101000011110000011100111111000010001011110000010012121122121112112222211121212122112222122222112121111111221211112222112121111111111111111111", "positions_angstrom": [[3.792, 8.636, 7.805], [7.759, 6.128, 6.072], [10.219, 0.668, 11.061], [5.113, 9.178, 12.344], [0.232, 8.624, 9.274], [1.862, 0.629, 13.096], [2.529, 9.743, 5.876], [4.045, 5.066, 9.994], [0.84, 8.974, 7.679], [9.625, 7.347, 9.197], [9.82, 1.981, 8.208], [0.315, 0.647, 6.188], [1.244, 8.161, 10.436], [5.934, 2.507, 5.782], [5.158, 8.145, 8.546], [4.999, 9.648, 10.807], [0.579, 3.333, 16.028], [3.216, 1.021, 9.228], [5.375, 2.184, 11.018], [5.305, 6.587, 8.164], [7.68, 7.469, 14.668], [7.894, 6.068, 7.683], [3.715, 5.303, 11.561], [7.062, 10.428, 5.736], [7.472, 2.338, 10.013], [6.581, 5.103, 5.624], [7.075, 1.338, 7.934], [5.059, 8.904, 5.499], [7.426, 7.683, 5.663], [5.112, 8.193, 10.116], [3.335, 7.77, 13.586], [6.236, 0.011, 10.192], [9.04, 2.819, 9.452], [0.003, 4.905, 6.211], [1.467, 10.311, 6.961], [2.9, 5.617, 6.005], [6.392, 8.9, 7.804], [5.436, 4.038, 6.089], [3.766, 3.777, 12.294], [2.233, 5.694, 12.037], [9.969, 2.224, 10.618], [0.161, 3.307, 6.058], [8.515, 2.015, 5.885], [4.857, 6.314, 12.134], [3.41, 1.186, 12.701], [1.234, 0.622, 11.584], [2.898, 2.256, 10.252], [8.882, 1.889, 13.411], [6.14, 1.382, 9.276], [7.073, 1.446, 6.316], [10.377, 5.223, 7.81], [4.625, 1.343, 8.513], [3.629, 8.592, 6.169], [8.871, 4.469, 9.556], [6.535, 8.962, 6.165], [9.963, 1.967, 6.588], [4.356, 5.309, 8.429], [1.425, 1.807, 14.126], [9.2, 5.596, 5.49], [3.844, 2.293, 11.584], [3.595, 10.286, 10.265], [4.85, 7.703, 13.035], [10.004, 10.011, 9.906], [1.372, 5.433, 5.537], [4.016, 4.548, 5.418], [2.956, 5.472, 7.631], [5.168, 4.098, 7.705], [2.117, 0.875, 8.035], [7.813, 8.407, 16.011], [3.246, 7.139, 5.598], [9.157, 5.873, 8.663], [7.424, 2.33, 12.897], [4.26, 7.539, 23.582], [2.605, 4.051, 17.985], [0.762, 10.353, 23.537], [6.012, 0.15, 19.48], [4.288, 9.298, 19.95], [0.762, 3.733, 22.047], [4.262, 8.985, 22.06], [9.542, 6.765, 17.728], [6.014, 5.148, 21.565], [2.471, 5.436, 19.421], [7.807, 6.562, 19.672], [2.578, 9.253, 18.021], [4.261, 3.732, 22.049], [9.821, 3.21, 13.71], [4.263, 1.304, 19.742], [6.014, 10.398, 21.575], [0.761, 5.098, 23.522], [7.759, 10.352, 23.536], [7.764, 5.099, 23.522], [2.512, 5.147, 21.566], [7.679, 3.988, 19.877], [9.516, 9.408, 17.862], [2.53, 0.158, 19.449], [7.759, 2.295, 23.578], [8.97, 7.962, 13.828], [7.759, 7.539, 23.58], [6.018, 1.633, 17.921], [6.01, 6.394, 23.152], [7.778, 8.072, 18.151], [4.259, 2.293, 23.58], [0.762, 8.986, 22.062], [0.868, 2.753, 18.059], [7.752, 2.702, 18.309], [2.512, 2.618, 21.765], [9.512, 7.872, 21.77], [7.761, 8.986, 22.061], [9.51, 10.398, 21.58], [6.043, 5.42, 19.436], [6.01, 7.872, 21.769], [2.511, 10.399, 21.578], [9.51, 6.393, 23.152], [9.51, 1.151, 23.161], [2.511, 6.394, 23.152], [4.44, 7.559, 16.254], [9.491, 5.443, 19.408], [0.761, 2.295, 23.577], [9.547, 0.206, 19.447], [6.011, 1.147, 23.159], [4.273, 6.517, 19.566], [0.755, 8.06, 18.198], [6.012, 9.265, 18.032], [1.39, 9.681, 13.674], [0.684, 3.997, 19.748], [9.482, 1.685, 17.917], [0.802, 1.29, 19.588], [9.51, 2.62, 21.766], [4.265, 10.351, 23.534], [6.185, 6.728, 17.847], [4.262, 5.098, 23.522], [3.584, 5.041, 15.159], [9.191, 4.208, 17.778], [0.727, 9.289, 19.894], [4.306, 8.047, 18.19], [9.512, 5.147, 21.564], [6.009, 2.619, 21.766], [7.76, 3.734, 22.048], [2.512, 7.873, 21.77], [4.338, 3.999, 19.918], [4.252, 2.741, 18.332], [2.511, 1.149, 23.16], [7.811, 9.268, 19.872], [0.761, 7.539, 23.581], [9.746, 9.504, 15.318], [6.848, 2.352, 11.535], [9.731, 5.215, 15.82], [7.714, 5.891, 15.172], [2.493, 7.068, 15.558], [7.772, 1.292, 19.749], [2.584, 1.579, 17.836], [9.274, 1.182, 14.883], [1.306, 7.662, 12.511], [6.132, 7.487, 14.046], [2.39, 6.757, 17.82], [2.016, 4.12, 14.023], [9.284, 0.606, 12.4], [5.881, 4.153, 17.735], [0.745, 8.247, 16.163], [5.518, 5.698, 15.962], [0.861, 5.912, 14.477], [0.071, 2.315, 14.884], [0.716, 6.543, 19.669]]}, "structure_after_r2SCAN": {"cell_angstrom": [10.5, 10.5, 29.0], "elements": "O Si Si O Si Si O O O O O O O O Si Si O Si O O Si O Si O O O O O O O O O Si Si Si Si O Si O O O O O O O O O Si Si Si O O Si O Si Si Si O O Si O Si O O O O O O O O Si O O O O Hf O Hf Hf O O Hf O O Hf O O O O O O O O O Hf O O O O Hf Hf O Hf Hf Hf O O Hf O Hf O O Hf Hf Hf O Hf O Hf Hf O Hf O O O O O O O O O O O O Hf O O Hf O O Hf Hf O O Gd Be Gd O Gd O O O Gd O O Gd O O O Gd O Be O", "tags": "0011110101001001111010101000011110000011100111111000010001011110000010012121122121112112222211121212122112222122222112121111111221211112222112121111111111111111111", "positions_angstrom": [[3.792, 8.636, 7.805], [7.759, 6.128, 6.072], [10.222, 0.671, 11.055], [5.197, 9.254, 12.313], [0.223, 8.628, 9.254], [1.878, 0.661, 13.094], [2.529, 9.743, 5.876], [4.092, 5.04, 9.982], [0.84, 8.974, 7.679], [9.613, 7.354, 9.187], [9.82, 1.981, 8.208], [0.315, 0.647, 6.188], [1.262, 8.173, 10.381], [5.934, 2.507, 5.782], [5.158, 8.145, 8.546], [5.024, 9.69, 10.781], [0.601, 3.503, 15.903], [3.213, 1.04, 9.225], [5.389, 2.215, 10.971], [5.305, 6.587, 8.164], [7.732, 7.56, 14.511], [7.894, 6.068, 7.683], [3.762, 5.33, 11.532], [7.062, 10.428, 5.736], [7.484, 2.37, 9.991], [6.581, 5.103, 5.624], [7.075, 1.338, 7.934], [5.059, 8.904, 5.499], [7.426, 7.683, 5.663], [5.103, 8.222, 10.112], [3.35, 7.865, 13.416], [6.261, 0.034, 10.165], [9.055, 2.829, 9.454], [0.003, 4.905, 6.211], [1.467, 10.311, 6.961], [2.9, 5.617, 6.005], [6.392, 8.9, 7.804], [5.436, 4.038, 6.089], [3.82, 3.809, 12.27], [2.269, 5.718, 11.944], [9.985, 2.232, 10.617], [0.161, 3.307, 6.058], [8.515, 2.015, 5.885], [4.904, 6.35, 12.089], [3.42, 1.231, 12.684], [1.237, 0.616, 11.582], [2.899, 2.285, 10.24], [8.905, 1.982, 13.338], [6.138, 1.413, 9.274], [7.073, 1.446, 6.316], [10.377, 5.223, 7.81], [4.625, 1.343, 8.513], [3.629, 8.592, 6.169], [8.889, 4.479, 9.563], [6.535, 8.962, 6.165], [9.963, 1.967, 6.588], [4.356, 5.309, 8.429], [1.43, 1.832, 14.118], [9.2, 5.596, 5.49], [3.862, 2.327, 11.561], [3.605, 10.315, 10.267], [4.885, 7.768, 12.946], [9.999, 10.016, 9.903], [1.372, 5.433, 5.537], [4.016, 4.548, 5.418], [2.956, 5.472, 7.631], [5.168, 4.098, 7.705], [2.117, 0.875, 8.035], [7.863, 8.483, 15.866], [3.246, 7.139, 5.598], [9.157, 5.873, 8.663], [7.439, 2.411, 12.84], [4.3, 7.68, 23.392], [2.647, 4.164, 17.847], [0.803, 10.494, 23.347], [6.061, 0.294, 19.301], [4.323, 9.43, 19.762], [0.802, 3.874, 21.857], [4.303, 9.126, 21.87], [9.55, 6.917, 17.654], [6.054, 5.289, 21.375], [2.507, 5.562, 19.26], [7.826, 6.698, 19.534], [2.612, 9.364, 17.826], [4.301, 3.874, 21.859], [9.903, 3.268, 13.537], [4.301, 1.424, 19.558], [6.054, 10.539, 21.385], [0.801, 5.24, 23.332], [7.8, 10.494, 23.346], [7.804, 5.241, 23.332], [2.552, 5.288, 21.376], [7.718, 4.12, 19.716], [9.558, 9.548, 17.704], [2.578, 0.275, 19.257], [7.799, 2.436, 23.388], [9.012, 8.065, 13.659], [7.799, 7.681, 23.39], [6.066, 1.767, 17.774], [6.051, 6.536, 22.962], [7.809, 8.198, 18.021], [4.3, 2.434, 23.39], [0.802, 9.128, 21.872], [0.931, 2.872, 17.914], [7.803, 2.836, 18.148], [2.553, 2.759, 21.575], [9.552, 8.013, 21.58], [7.802, 9.127, 21.871], [9.551, 10.54, 21.39], [6.08, 5.545, 19.275], [6.051, 8.013, 21.579], [2.551, 10.54, 21.388], [9.551, 6.535, 22.962], [9.55, 1.292, 22.971], [2.551, 6.536, 22.962], [4.507, 7.695, 16.112], [9.504, 5.569, 19.268], [0.802, 2.436, 23.386], [9.594, 0.349, 19.274], [6.051, 1.289, 22.969], [4.312, 6.634, 19.39], [0.789, 8.165, 18.078], [6.057, 9.398, 17.874], [1.399, 9.717, 13.688], [0.713, 4.128, 19.574], [9.542, 1.837, 17.782], [0.866, 1.412, 19.412], [9.551, 2.761, 21.576], [4.306, 10.492, 23.344], [6.226, 6.864, 17.71], [4.303, 5.24, 23.332], [3.592, 5.16, 15.047], [9.178, 4.365, 17.633], [0.777, 9.428, 19.724], [4.364, 8.173, 18.04], [9.552, 5.288, 21.374], [6.05, 2.76, 21.576], [7.8, 3.875, 21.857], [2.552, 8.014, 21.58], [4.385, 4.122, 19.746], [4.298, 2.862, 18.172], [2.552, 1.291, 22.97], [7.857, 9.412, 19.703], [0.802, 7.68, 23.391], [9.787, 9.632, 15.184], [6.854, 2.418, 11.492], [9.827, 5.517, 15.772], [7.798, 5.987, 15.01], [2.54, 7.226, 15.418], [7.818, 1.423, 19.572], [2.633, 1.698, 17.66], [9.259, 1.356, 14.845], [1.224, 7.643, 12.471], [6.169, 7.551, 13.948], [2.423, 6.879, 17.687], [2.005, 4.196, 13.907], [9.284, 0.623, 12.396], [5.916, 4.275, 17.589], [0.665, 8.208, 16.044], [5.577, 5.79, 15.808], [0.898, 6.049, 14.265], [0.071, 2.452, 14.803], [0.75, 6.663, 19.521]]}, "run_times": ["melt and quench of 2 cells with the learned potential PET-MAD, 64 runs (163 atoms): 2,070 to 7,181 s each on 4 vCPUs (AMD EPYC, Intel Xeon).", "r²SCAN relaxation in VASP, 127 runs (163 atoms): 736 to 7,932 s each on 16 vCPUs (AMD EPYC, Intel Xeon).", "HSE06 single point in VASP, 4 runs (163 atoms): 1,262 to 3,246 s each on 16 vCPUs (AMD EPYC)."]}